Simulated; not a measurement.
{"step": "H2O2* → OOH* + H*", "covered_by": "Cl*, 8 in the cell, or 7.8 a nm²", "face": "Ir(111)", "about": "Part of a network of reactions for the thermal atomic layer deposition of Ir on itself. The slab was cut from the crystal at rev-vdW-DF2's lattice (a = 3.859 Å), and is 11.1 Å thick, with its lowest 67% of atoms held. In rev-vdW-DF2's tests of this slab with Cl, CO and an adatom, a finer k-mesh than the energies' moved an energy of adsorption by up to 0.02 eV (1.0%), a wider cell (where the site was the same) by 0.05 eV (2.3%), and more held layers by 0.06 eV (2.9%), where the percentages are of those energies' mean size.", "method": "Plane-wave PAW DFT in our DFT code. rev-vdW-DF2 made the structures and vibrations, from starts that learned potentials proposed, and r²SCAN+rVV10, optB88-vdW and RPBE are single points on those structures. optB88-vdW is close kin to rev-vdW-DF2, so their agreement shows little. RPBE has no dispersion, so it binds large fragments too weakly, to the slab and to each other. A star marks what is adsorbed. Energies are electronic, with no zero-point energy unless they say so. PET-MAD ran with D3 dispersion. The slab is Ir96, with its lowest 64 atoms held, in a cell of 1.03 nm² by 27.5 Å, with a dipole correction. Its k-mesh is 2×2 shifted for structures and 3×3 shifted for energies, which are extrapolated from a Gaussian smearing of 0.2 eV. Each energy had a search for lower electronic states. rev-vdW-DF2's also tested for a magnet, and the other methods have spin only where it found one. In a bond or a structure the slab's atoms are marked (s) and the layer's (l), and z is from the slab's highest atom under the layer alone. Atoms count as bonded within 1.22 times the sum of their covalent radii plus 0.1 Å, and hollows of different stacking aren't told apart. Wavenumbers are with the slab held still, so by the reduced mass the stretch of a bond to one of its atoms is too low, by up to about half where that atom is much the lighter. The layer is held still too, so the stretch of a heavy atom's bond to one of its light atoms can be several times too low. The layer's copies are spectators, and whatever the equation names is added to them. Every structure has that same count, which stay whole on the slab but are arranged anew, and its energy is taken against the layer alone, as its own search arranged it, which needn't be the lowest way. What is added can squeeze the spectators into the rest of a small cell, which can cost more than on a wide face at this coverage. Only a metal atom that is added, bare or in a complex, may bond to spectators, and not if one of its ligands is their like. Any other bond to one counts as another species, and so as another step. Whether such a layer would form, or last at a process's temperature, isn't tested here. Each reactant and product is at its lowest found, in a cell of its own with the whole layer.", "the_layer_alone_in_rev-vdW-DF2": {"copies_by_their_bonds": {"Cl to 1 Ir": 4, "Cl to 3 Ir": 4}}, "search": "The learned potential PET-MAD began 18 scans and 40 guesses with the bonds half made, tried tops in 64 further arrangements of the spectators, and refined the lowest. DFT tried 3 of its lowest paths, and a lower one may exist. Moves between sites, of the spectators too, are taken to be faster than the step.", "known_errors": ["Against 15 barriers of small molecules on Ru, Rh, Ir and NiAl, derived from measurements (three are those of functionals that match molecular beams, one of them RPBE), the mean absolute error was 0.41 eV (46% of the mean size) in rev-vdW-DF2, 0.50 (55%) in r²SCAN+rVV10, 0.35 (39%) in optB88-vdW and 0.16 (18%) in RPBE. On average rev-vdW-DF2 put the 7 from the gas 0.56 eV (77%) too low, the 5 splittings on the surface 0.29 eV (31%) too low and the 3 recombinations 0.28 eV (22%) too high. In rev-vdW-DF2, 29 differences between them of over 0.2 eV (0.87 on average) were 58% off, and 86% had the right sign. So rev-vdW-DF2 missed our pass mark (0.2 eV and 25%, with differences under 50% off and 85% right in sign). RPBE met it. Trends between faces are barely tested. No measured case had a halogen, a precursor or a large ligand, or was on Mo or a silicide.", "That check is of clean faces. Among spectators only two values were checked, water's binding among O on Ru and CO's barrier to burning among O on Rh (with 0.44 of a layer, against the measured 0.5), and the mean absolute error was 0.18 eV (20% of the mean size) in rev-vdW-DF2, 0.33 (37%) in r²SCAN+rVV10, 0.18 (21%) in optB88-vdW and 0.27 (30%) in RPBE. These are too few for a pass.", "A lower arrangement may exist. A fragment that is no step's reactant has seldom had such a start.", "Of 161 random states and tops on covered faces, a search twice as long from another seed found one lower by over 0.1 eV for 29 (18%), by 1.12 eV at most, and only a higher one for 25. It found one for 1 of the 2 that had none.", "In 14 random cases with no spin in the narrower cells, VASP's r²SCAN+rVV10 gave the saddles' heights over their two ends within 0.008 eV of this program's on average (1.0% of their mean size), and 0.04 eV at worst."], "outcome": "The top is a saddle that was converged on DFT's forces, with a negative curvature along its mode. DFT relaxations from its two sides gave the structures before and after it. Those could stop at 0.05 eV/Å, so either may be a shelf and no true minimum.", "top_above_the_reactants_eV": {"covered": {"rev-vdW-DF2": 0.98, "r²SCAN+rVV10": 1.1, "optB88-vdW": 1.01, "RPBE": 1.07, "range": "0.12 eV, 12% of their mean size (0.12 eV without RPBE)"}, "clean": {"rev-vdW-DF2": 0.55, "r²SCAN+rVV10": 0.63, "optB88-vdW": 0.58, "RPBE": 0.63}}, "top_above_the_free_molecule_eV": {"covered": {"rev-vdW-DF2": 0.38, "r²SCAN+rVV10": 0.3, "optB88-vdW": 0.35, "RPBE": 1.33, "range": "1.03 eV, 175% of their mean size (0.08 eV without RPBE)", "signs": "agree"}, "clean": {"rev-vdW-DF2": -0.11, "r²SCAN+rVV10": -0.22, "optB88-vdW": -0.09, "RPBE": 0.55}}, "rise_of_the_top_from_the_clean_face_eV": {"rev-vdW-DF2": 0.48, "r²SCAN+rVV10": 0.52, "optB88-vdW": 0.43, "RPBE": 0.77, "range": "0.34 eV, 62% of their mean size (0.09 eV without RPBE)", "signs": "agree"}, "rates": {"about": "By transition-state theory, at kT/h over the highest in free energy of the top and the two sides, with no tunnelling, diffusion or count of equivalent paths. Where two fragments meet, a constant is per site, and is to be multiplied by both coverages. The adsorbate's atoms vibrate harmonically on a rigid slab, with imaginary modes and those under 50 cm⁻¹ raised to that, which understates the entropy of what is loosely bound. They leave out the layer's own vibrations and the entropy of its arrangements. The products apart have no energy here, so no rise to them is counted.", "°C": [200, 300, 400], "forward": {"rev-vdW-DF2_zero_point_change_to_the_top_eV": -0.17, "rev-vdW-DF2_prefactor_over_the_top_at_300_°C_per_s": "6.4e+12", "log10_rate_constant_per_s": {"rev-vdW-DF2": [4.1, 5.7, 6.8], "r²SCAN+rVV10": [2.8, 4.6, 5.9], "optB88-vdW": [3.8, 5.4, 6.6], "RPBE": [3.1, 4.9, 6.1], "range": [1.3, 1.1, 0.9], "range_without_RPBE": [1.3, 1.1, 0.9]}}, "from_the_gas": {"about": "Of an ideal gas that is trapped at every collision, and then either leaves or takes this step, on 15 sites a nm². It assumes a free way to where the path begins, which may be a ready hole in the layer, so the real chance may be orders of magnitude lower.", "collisions_per_site_and_s_at_10_Pa": [14000.0, 13000.0, 12000.0], "log10_chance_per_collision_if_the_way_in_is_free": {"rev-vdW-DF2": [-7.1, -6.5, -6.1], "r²SCAN+rVV10": [-6.3, -5.9, -5.5], "optB88-vdW": [-6.8, -6.3, -5.9], "RPBE": [-17.2, -14.9, -13.2], "range": [10.9, 9.0, 7.7], "range_without_RPBE": [0.8, 0.6, 0.6]}}}, "in_rev-vdW-DF2": {"apart": {"H2O2*": "O to 1 Ir", "H*": "H to 1 Ir"}, "along_the_path": {"before": {"eV_against_the_top_on_the_structures_mesh": -0.95, "parting_O3–H4_Å": 1.02, "bonded": "O to 1 Ir"}, "top": {"eV_against_the_top_on_the_structures_mesh": 0.0, "parting_O3–H4_Å": 1.5, "bonded": "O to 1 Ir; H to 1 Ir"}, "after": {"eV_against_the_top_on_the_structures_mesh": -0.03, "parting_O3–H4_Å": 1.82, "bonded": "O to 1 Ir; H to 1 Ir"}}, "at_the_top": {"bonds_to_the_slab_Å": {"O3–Ir(s)": [2.08], "H4–Ir(s)": [1.71]}, "own_bonds_Å": {"O1–H2": 1.0, "O1–O3": 1.44}, "bader_charge_e": -0.15, "bader_charges_e": {"O1": -0.53, "H2": 0.56, "O3": -0.39, "H4": 0.21}, "work_function_eV": {"the_layer_alone": 6.01, "with_it": 5.95}, "wavenumbers_cm-1": "329i 127 176 227 368 516 533 673 838 1122 1371 3243", "to_the_nearest_spectators_Å": ["H2–Cl(l) 2.16", "H4–Cl(l) 2.62", "O3–Cl(l) 2.95"], "structure_Å": "O1 0.00 0.00 2.81; H2 -0.98 -0.17 2.89; O3 0.38 -1.17 2.07; H4 1.73 -0.99 1.44; Ir(s) 0.07 -1.08 0.01; Ir(s) 2.79 -1.08 0.11; Cl(l) -2.94 -0.89 2.33; Cl(l) 4.29 -1.00 2.02; Cl(l) 1.80 -3.74 2.28"}}, "notes": ["OOH* has no energy on this layer, as no state was found in which both stay whole, with no bond between them that would count as another species.", "In RPBE the reactant lies above the free molecule at this structure, so barriers and rates from that state mean little there."], "run_times": ["a search for a fragment's layers with the learned potential PET-MAD (112 atoms): 2,053 s on 16 vCPUs (AMD EPYC).", "anneals by molecular dynamics, and relaxations with a learned potential, and not DFT (104 atoms): 101 s on one shared H100.", "relaxations with a learned potential, and not DFT (104 atoms): 1 s on one shared H100.", "rev-vdW-DF2 relaxation of a slab in our DFT code, 5 runs (104 atoms): 65 to 602 s each on 16 vCPUs (AMD EPYC, Intel Xeon).", "rev-vdW-DF2 single point on a slab in our DFT code, with a search for lower electronic states, 3 runs (104 to 108 atoms): 75 to 842 s each on 16 vCPUs (AMD EPYC).", "a search for a fragment's poses with the learned potential PET-MAD (100 atoms): 318 s on 16 vCPUs (AMD EPYC).", "a search for a step's saddles with the learned potential PET-MAD, 2 runs (100 to 108 atoms): 2,845 to 3,120 s each on 16 vCPUs (AMD EPYC, Intel Xeon).", "a search for a fragment's poses among spectators with the learned potential PET-MAD (108 atoms): 789 s on 16 vCPUs (Intel Xeon).", "rev-vdW-DF2 search for a saddle and its ends in our DFT code, with the learned potential PET-MAD choosing the steps (108 atoms): 4,557 s on 16 vCPUs (Intel Xeon).", "r²SCAN+rVV10 single point on a slab in our DFT code, with a search for lower electronic states, 2 runs (104 to 108 atoms): 242 s each on 16 vCPUs (AMD EPYC).", "optB88-vdW single point on a slab in our DFT code, with a search for lower electronic states, 2 runs (104 to 108 atoms): 56 to 73 s each on 16 vCPUs (AMD EPYC).", "RPBE single point on a slab in our DFT code, with a search for lower electronic states, 2 runs (104 to 108 atoms): 60 to 63 s each on 16 vCPUs (AMD EPYC).", "rev-vdW-DF2 force constants of an adsorbate by finite differences in our DFT code (108 atoms): 658 s on 16 vCPUs (AMD EPYC)."]}